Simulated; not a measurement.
{"formula": "LiAc2FeO6", "space_group": "Fm-3m", "property": "Bader charges", "method": {"name": "r²SCAN+U (U = 2.5 eV on Fe), with Bader's analysis of the density", "program": "our DFT code", "known_error": "In our tests on over 100 crystals, our DFT code's and VASP's mean charges of an element differed by 0.01 e in the median, and by about 0.3 e at most, in perchlorates, where our DFT code's match a calculation with all the electrons."}, "notes": ["A Bader charge is not an oxidation state: in a salt it's usually smaller, and in an alloy it also counts how the atoms share the space.", "Our own script averages the atoms' charges, and gives any maximum of the density on a bond between two like atoms of a non-metal or metalloid to those atoms.", "The values leave out spin–orbit coupling.", "The remaining notes are on the crystal's structure and ground state.", "In our tests on oxides, the gap in r²SCAN with a U missed measured ones by 0.5 eV on average, and was about as often too wide as too narrow.", "r²SCAN+U can choose the wrong magnetic order, or give one to a crystal that really has none."], "values": {"mean_charges_e": {"Li": 0.9, "Fe": 1.97, "Ac": 2.3, "O": -1.25}, "mean_basin_volumes_Å3": {"Li": 2.7, "Fe": 6.0, "Ac": 19.4, "O": 11.8}}, "structure": {"cell": {"a": 7.797}, "sites": [["Li", "4a", 0, 0, 0], ["Fe", "4b", 0.5, 0.5, 0.5], ["Ac", "8c", 0.25, 0.25, 0.25], ["O", "24e", 0.2621, 0, 0]], "relaxed_in": "r²SCAN+U (U = 2.5 eV on Fe)", "starting_structure": "a calculated one from the Alexandria database"}, "ground_state": {"method": "r²SCAN+U", "program": "our DFT code", "energy_above_hull_meV_per_atom": 0, "magnetic_order": "antiferromagnetic"}, "notes_on_the_results": {"notes": ["The remaining notes are on the crystal's structure and ground state.", "The crystal's relaxation began in space group C2/m with 10 atoms in the primitive cell, and ended within 0.03 Å of the higher symmetry of space group Fm-3m."]}, "run_times": {"this_property": ["Our DFT code, r²SCAN+U single point with Bader charges (20 atoms, 216 k-points, spin-polarised): 83 s on 16 vCPUs (Intel Xeon)."]}}